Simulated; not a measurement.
{"formula": "LiTlAgCl5", "space_group": "C2/c", "property": "Bader charges", "method": {"name": "r²SCAN+rVV10, with Bader's analysis of the density", "program": "our DFT code", "known_error": "In our tests on over 100 crystals, our DFT code's and VASP's mean charges of an element differed by 0.01 e in the median, and by about 0.3 e at most, in perchlorates, where our DFT code's match a calculation with all the electrons."}, "notes": ["Sites are numbered by element in the order of the structure's list, and are given only where an element's atoms differ by 0.05 e or more.", "A Bader charge is not an oxidation state: in a salt it's usually smaller, and in an alloy it also counts how the atoms share the space.", "Our own script averages the atoms' charges, and gives any maximum of the density on a bond between two like atoms of a non-metal or metalloid to those atoms.", "The values leave out spin–orbit coupling.", "The remaining notes are on the crystal's structure and ground state.", "r²SCAN+rVV10 puts Cu's and Ag's filled d levels too high, so such a compound's gap is typically 1 to 2 eV too narrow, and can close."], "structure": {"cell": {"a": 7.392, "b": 11.94, "c": 9.327, "beta": 109.28}, "sites": [["Li", "4e", 0, 0.2888, 0.25], ["Tl", "4a", 0, 0, 0], ["Ag", "4e", 0, 0.5727, 0.25], ["Cl", "4e", 0, 0.8986, 0.25], ["Cl", "8f", 0.1631, 0.4094, 0.4567], ["Cl", "8f", 0.1789, 0.1733, 0.1411]], "relaxed_in": "r²SCAN+rVV10", "starting_structure": "a calculated one from the Alexandria database"}, "values": {"mean_charges_e": {"Li": 0.9, "Tl": 1.4, "Ag": 0.63, "Cl": -0.59}, "charges_of_unlike_sites_e": {"Cl1": -0.52, "Cl2": -0.63, "Cl3": -0.58}, "mean_basin_volumes_Å3": {"Li": 3.7, "Tl": 17.6, "Ag": 22.0, "Cl": 30.2}}, "ground_state": {"method": "r²SCAN+rVV10", "program": "our DFT code", "energy_above_hull_meV_per_atom": 36, "magnetic_order": "none"}, "run_times": {"this_property": ["Our DFT code, r²SCAN+rVV10 single point with Bader charges (16 atoms, 100 k-points): 20 s on 16 vCPUs (Intel Xeon)."]}}